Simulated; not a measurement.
{"formula": "Ba2Sr2Pt", "space_group": "P4/mmm", "property": "relaxed structure and formation energy", "method": {"name": "r²SCAN", "program": "our DFT code", "known_error": "On alloys and other crystals with few anions or none in our tests, it missed measured formation enthalpies by 0.05 eV per atom and volumes by 1.5% on average. Its competing phases and elements may have used any of our builds. Put on one zero, their energies agreed within 0.13 meV per atom in nine of ten, but about one magnetic run in fifty ended in another state."}, "notes": ["A learned potential took the relaxation's first steps, and DFT finished it. No distortion of lower symmetry was looked for, except any that an order of spins or orbitals brings, so the crystal may be unstable against one.", "The values with spin–orbit coupling rest on a further run, with no atom moved. All the others leave it out. In our tests on six compounds, our DFT code and VASP differed by 0.01 eV per atom on average in the coupling's effect on the formation energy.", "The hull is built from a list of measured and predicted phases of these elements, in the same method. Most of those were relaxed by a learned potential and then loosely by DFT, which in a few left the potential's cell as it was.", "In our tests the cohesive energies of 22 transition metals missed by 0.4 eV per atom on average, and a compound carries its elements' errors in proportion.", "The states at the Fermi level are averaged over about 0.1 eV.", "A label such as Sr1 counts that element's sites, in the structure's order.", "The formation energy is relative to bcc Ba, fcc Sr (ferromagnetic in r²SCAN, unlike the real metal; the moments lower that metal by about 8 meV per Sr atom) and fcc Pt."], "structure": {"cell": {"a": 6.301, "c": 6.142}, "sites": [["Ba", "2e", 0, 0.5, 0.5], ["Sr", "1a", 0, 0, 0], ["Sr", "1c", 0.5, 0.5, 0], ["Pt", "1b", 0, 0, 0.5]], "relaxed_in": "r²SCAN", "before_relaxation": {"source": "a calculated one from the Alexandria database", "space_group": "P4/mmm", "cell": {"a": 6.332, "c": 6.114}, "sites": [["Ba", "2e", 0, 0.5, 0.5], ["Sr", "1a", 0, 0, 0], ["Sr", "1c", 0.5, 0.5, 0], ["Pt", "1b", 0, 0, 0.5]]}}, "values": {"formation_energy_eV_per_atom": -0.436, "energy_above_hull_meV_per_atom": 35, "cohesive_energy_eV_per_atom": 3.11, "band_gap_eV": 0.0, "states_at_fermi_level_per_eV_per_atom": 0.72, "unenhanced_sommerfeld_coefficient_mJ_per_K2_per_mol_of_atoms": 1.69, "density_g_per_cm3": 4.39, "volume_Å3_per_atom": 48.78, "magnetic_order": "none", "formation_energy_with_spin_orbit_eV_per_atom": -0.407, "band_gap_with_spin_orbit_eV": 0.0, "states_at_fermi_level_with_spin_orbit_per_eV_per_atom": 0.74, "dimensions_of_bonding": 3, "is_polar": false, "nearest_neighbours_Å": {"Sr–Pt": 3.07, "Ba–Pt": 3.15, "Ba–Sr": 4.4}, "neighbours": {"Ba": "2 Pt at 3.15 Å (180° apart) and 8 Sr at 4.40 Å", "Sr1": "2 Pt at 3.07 Å (180° apart), 8 Ba at 4.40 Å and 4 Sr at 4.46 Å", "Sr2": "8 Ba at 4.40 Å and 4 Sr at 4.46 Å [cuboctahedron]", "Pt": "2 Sr at 3.07 Å and 4 Ba at 3.15 Å"}, "lowest_mixture_of_other_formulas": [{"formula": "Ba3Pt", "space_group": "R-3", "share_of_atoms": 0.533, "formation_energy_eV_per_atom": -0.579, "structure_is_from": "our own calculations"}, {"formula": "Sr6Pt", "space_group": "Pnma", "share_of_atoms": 0.467, "formation_energy_eV_per_atom": -0.349, "structure_is_from": "Alexandria"}], "energy_above_that_mixture_meV_per_atom": 35}, "notes_on_the_results": {"notes": ["Another structure of this formula, one from Alexandria in space group C2/m, lies 24 meV per atom below the crystal. That structure has a formation energy of −0.460 eV per atom and 50.5 Å³ per atom, and is listed with 10 atoms in its primitive cell. On its own mesh of k-points, that structure's gap is zero in r²SCAN.", "No lower state came from starting with parallel or opposed spins."]}, "run_times": {"relaxation_and_ground_state": ["The learned potential PET-MAD, first guess at the structure, which DFT may not use (5 atoms): 11 s on 4 vCPUs (AMD EPYC).", "Our DFT code, r²SCAN single point, 8 runs: from 7 s (5 atoms, 36 k-points, spin-polarised) to 51 s (10 atoms, 64 k-points, spin-polarised, light settings) on 4 vCPUs (Intel Xeon), summing to 3.6 min.", "Our DFT code, r²SCAN relaxation (5 atoms, 150 k-points, 5 steps): 16 s on 4 vCPUs (Intel Xeon).", "Our DFT code, r²SCAN relaxation (5 atoms, 360 k-points, 4 steps): 5 s on 16 vCPUs (AMD EPYC).", "Our DFT code, r²SCAN single point with band energies (5 atoms, 200 k-points, bands at 100 k-points): 14 s on 4 vCPUs (Intel Xeon).", "Our DFT code, r²SCAN single point with density of states (5 atoms, 5×5×5 k-mesh, 10×10×10 k-mesh for the density of states): 24 s on 4 vCPUs (Intel Xeon).", "Our DFT code, r²SCAN+SOC single point with density of states (5 atoms, 5×5×5 k-mesh, 10×10×10 k-mesh for the density of states): 18 s on 16 vCPUs (Intel Xeon).", "Together these used 25 vCPU-minutes."]}}